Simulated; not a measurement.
{"formula": "Bi4Te5S", "space_group": "Cm", "property": "refractive index and optical absorption", "method": {"name": "r²SCAN+rVV10 by independent particles, moved to HSE06's gap, without excitons, local fields, phonons or spin–orbit coupling", "program": "dft", "known_error": "In our test on PbTe, whose gap spin–orbit coupling nearly closes, this method falsely made it a solar cell of 28% efficiency."}, "notes": ["Local fields would lower the index and the absorption most for light polarised perpendicular to its layers. In our tests on four layered semiconductors, that index less the one within the layers was 0.2 to 0.6 too high, so a large birefringence may be half the real one, and a small one many times too small or of the wrong sign. If p, d or f levels of Bi and Te form a band edge, spin–orbit coupling mixes them, which can brighten a weak or forbidden transition, though not one that parity forbids.", "The onsets share the error of HSE06's gap. In our tests on 56 compounds of Tl, Pb or Bi, HSE06 without spin–orbit coupling missed the measured gap by 0.5 eV on average, and was usually too wide.", "The remaining notes are on the crystal's structure and ground state.", "Without spin–orbit coupling, the gap in r²SCAN+rVV10 of a compound of Pb, Bi or Po can be far wider than the real one, as it is in PbTe and Bi₂Te₃.", "With spin–orbit coupling a gap in r²SCAN+rVV10 is usually too narrow, so it needn't be nearer the real one than the gap without."], "caution": "Some of these results are doubtful; see the notes after them.", "structure": {"cell": {"a": 20.866, "b": 4.335, "c": 7.49, "beta": 97.09}, "sites": [["Bi", "2a", 0, 0, 0], ["Bi", "2a", 0.2017, 0, 0.4103], ["Bi", "2a", 0.4974, 0, 0.5204], ["Bi", "2a", 0.6968, 0, 0.9108], ["Te", "2a", 0.0997, 0, 0.7068], ["Te", "2a", 0.2827, 0, 0.0997], ["Te", "2a", 0.5962, 0, 0.21], ["Te", "2a", 0.7838, 0, 0.6107], ["Te", "2a", 0.9161, 0, 0.3146], ["S", "2a", 0.4359, 0, 0.8204]], "relaxed_in": "r²SCAN+rVV10", "starting_structure": "a calculated one, made by putting other elements into a structure from the Materials Project or the Crystallography Open Database and relaxing it with the learned potential PET-OMat"}, "values": {"refractive_index_at_long_wavelengths": 4.79, "electronic_permittivity": 22.9, "refractive_index_at_589_nm": 7.02, "refractive_index_at_589_nm_by_polarisation": {"along b": 6.93, "nearly perpendicular to the ab plane": 7.27, "at 3° from a": 6.92}, "birefringence_at_long_wavelengths": 0.239, "birefringence_at_589_nm": 0.348, "abbe_number": null, "onset_of_direct_absorption_at_1_per_μm_eV": 1.17, "onset_above_band_gap_eV": 0.32, "onset_of_direct_absorption_at_10_per_μm_eV": 1.5, "direct_absorption_at_589_nm_per_μm": 80, "efficiency_of_an_ideal_solar_cell_0.5_μm_thick_by_direct_absorption_percent": 21.9}, "ground_state": {"method": "r²SCAN+rVV10", "program": "dft", "energy_above_hull_meV_per_atom": 28, "magnetic_order": "none"}, "notes_on_the_results": {"notes": ["Spin–orbit coupling takes much of HSE06's gap, so this spectrum, which lacks it, may be far from the real one.", "Every transition is moved up by 0.18 eV, which makes the least direct gap 0.85 eV, as in HSE06. That is also its band gap.", "The transition across r²SCAN+rVV10's least direct gap, at Γ, is weak: its Kane energy 2|p|²/m is 0.01 eV, as a mean over polarisations. The first transition at that point whose mean Kane energy is 1 eV or more lies 0.42 eV higher.", "Direct absorption that is under 1 per μm, but can still matter in a thick piece, begins at the least direct gap of 0.85 eV.", "The polarisations' onsets lie close together: their spread, from where one reaches 1 per μm to where all do, is 0.03 eV.", "Up to 8 eV, the mean ε₂, smoothed, has a peak of 55 at 2.3 eV.", "Light of 589 nm lies above the direct gap, so the index there is the real part of a complex one, which we haven't tested and which can change fast with the wavelength. The mean index doesn't rise from 656 nm to 486, where it is 6.93 and 4.64, so it has no Abbe number.", "Sunlight (AM1.5G) offers 52.3 mA/cm² above the band gap of 0.85 eV, of which a film 500 nm thick on a mirror, with no reflection at its front, absorbs 42.4. With only the radiative loss of a perfect absorber with that gap, a film's efficiency would be 21.9%.", "Spin–orbit coupling, which is left out, leaves little or no band gap, and may move the onsets too. A solar cell's efficiency could be far from this one."]}, "run_times": {"this_property": ["HSE06 single point with band energies (10 atoms, 48 k-points, bands at 4 k-points): 55 s on 16 vCPUs (AMD EPYC).", "r²SCAN+rVV10 single point with independent-particle optics, 2 runs (10 atoms, 135 k-points): 32 s (1 k-point for the optics, 17 empty bands) and 6.3 min (58 empty bands) on 16 vCPUs (AMD EPYC).", "Together these used 2.1 vCPU-hours."]}}